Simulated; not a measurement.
{"formula": "Y2MgSe4", "space_group": "Fd-3m", "property": "point defect", "of": {"defect": "interstitial Y"}, "method": {"name": "DD-RSH-CAM supercell at one k-point, with the atoms held where r²SCAN+rVV10 left them after a search in PBEsol, and corrected for its size", "program": "VASP 6.6.1, with our DFT code for the band gap and the permittivities, and pydefect 0.10.1 for the correction", "known_error": "This sort of defect wasn't checked systematically, but donors' levels deeper than 0.1 eV were 0.4 eV from measured ones on average, and anion vacancies' 0.2 eV."}, "notes": ["Charges from +3 to +1 were calculated, in a supercell of 56 atoms whose images lie 11.6 Å apart. There, at one mean-value k-point, away from Γ, VASP relaxed eleven defect structures with PBEsol, and then, with r²SCAN+rVV10, the best at each charge that the defect held. A relaxation stops, often at its first step in the second functional, once it is predicted to gain under 4 meV more in the first or 8 meV in the second, and that gain is counted. One that runs out of steps may have up to 50 meV left. The size correction (after Kumagai and Oba) uses a static permittivity of 12.1.", "A shallow level's depth isn't the hybrid's own, since the model takes its mass and permittivity from the study in r²SCAN.", "The remaining notes are on the crystal's structure and ground state.", "The gap in r²SCAN+rVV10 is typically 20 to 30% too narrow, by our tests."], "caution": "Some of these results are doubtful; see the notes after them.", "structure": {"origin_choice": 2, "cell": {"a": 11.588}, "sites": [["Y", "16c", 0, 0, 0], ["Mg", "8b", 0.375, 0.375, 0.375], ["Se", "32e", 0.2459, 0.2459, 0.2459]], "relaxed_in": "r²SCAN+rVV10", "starting_structure": "a calculated one from the Materials Project"}, "values": {"host_band_gap_eV": 2.66, "stable_charges": [3, 2, 1, 0], "further_charges_may_be_stable": true, "transition_levels": [{"charges": "+3/+2", "above_valence_band_eV": 2.04, "below_conduction_band_eV": 0.62}, {"charges": "+2/+1", "above_valence_band_eV": 2.42, "below_conduction_band_eV": 0.24}, {"charges": "+1/0", "above_valence_band_eV": 2.63, "below_conduction_band_eV": 0.04, "kind": "shallow donor"}]}, "ground_state": {"method": "r²SCAN+rVV10", "program": "our DFT code", "energy_above_hull_meV_per_atom": 7, "magnetic_order": "none"}, "notes_on_the_results": {"notes": ["VASP then ran DD-RSH-CAM on three of the defect's structures and on the perfect cell, with the atoms held. Those are the states that were stable in r²SCAN or might become so, and the hybrid hasn't tested any other charge. The valence-band top is the perfect cell's highest level, moved by r²SCAN's step from its k-point to the true top, and the gap of 2.7 eV is DD-RSH-CAM's by our DFT code. DD-RSH-CAM's share of exact exchange falls from 100% at short range to 18% at long range, which is the inverse of the crystal's electronic permittivity, and is half way between at 0.4 Å.", "As the Fermi level rises through the gap, the defect's charge goes from +3 to +2, then +1, then 0. (+3/+2) lies 2.04 eV above the valence-band top and 0.62 eV below the conduction-band bottom. (+2/+1) lies 2.42 eV above the valence-band top and 0.24 eV below the conduction-band bottom. (+1/0) is shallow: no supercell had that charge, and a hydrogen-like model with a calculated band mass of 0.39 free-electron masses binds it by roughly 0.036 eV. No negative state was found to be stable in the gap.", "Counting from the valence-band top, the study from r²SCAN+rVV10's energies, in HSE06's gap of 2.2 eV, has (+3/+2) at 1.60 eV; (+2/+1) at 2.07 eV; (+1/0) shallow, about 0.036 eV from the conduction-band bottom by a hydrogen-like model. That puts (+3/+2) 0.57 eV and (+2/+1) 0.10 eV below HSE06's conduction-band bottom.", "At a charge of +3, it has 6 Se at 2.75 to 3.04 Å and 1 Mg at 3.24 Å, and one Mg atom has moved 2.2 Å away from it. At a charge of +2, with one unpaired electron, it has 6 Se at 2.77 to 3.02 Å and 1 Mg at 3.17 Å, and one Mg atom has moved 2.2 Å away from it. At a charge of +1, it has 6 Se at 2.90 Å and 2 Mg at 2.96 Å.", "No run was made at a charge of 0, so a deeper state there isn't ruled out. No run was made at a negative charge, since the search stops where PBEsol shows no level of the defect's own for more electrons, so such a state isn't ruled out.", "Each charge's spin was chosen at a k-point that splits degenerate levels, and in PBEsol unless another came close there, so a higher one may be the true one. Only its likeliest places were calculated, so a lower one may have been missed. At a charge of +3 and +2 it has pushed one Mg so far that it may have taken that atom's site, and left that atom as the interstitial. The two may then cost less apart. Only the nearest neighbours are listed, so longer bonds may be left out.", "In r²SCAN another spin lay about as low at a charge of +1. The hybrid wasn't run with that spin, so such a charge may be more stable than it seems here."]}, "run_times": {"this_property": ["Our DFT code, r²SCAN DFPT permittivity and Born charges with their ground state (14 atoms, 4×4×4 k-mesh, further k-points of its own for the field's response): 11 s on 16 vCPUs (AMD EPYC).", "Our DFT code, RPA@r²SCAN dielectric matrix at one q-point with its ground state (14 atoms, 1 k-point, 1,623 empty bands, 150 eV screening cutoff): 32 s on 16 vCPUs (AMD EPYC).", "Our DFT code, DD-RSH-CAM single point (14 atoms, 3×3×3 k-mesh): 35 s on 16 vCPUs (AMD EPYC).", "Our DFT code, r²SCAN single point, 2 runs (14 atoms): 11 s (3×3×3 k-mesh) and 12 s (5×5×5 k-mesh) on 4 vCPUs (AMD EPYC).", "Our DFT code, r²SCAN single point with band energies, 3 runs (14 atoms): from 8 s (3×3×3 k-mesh, bands at 2 k-points) to 14 s (3×3×3 k-mesh, bands at 22 k-points) on 4 vCPUs (AMD EPYC), summing to 35 s.", "Our DFT code, HSE06 single point (14 atoms, 3×3×3 k-mesh): 29 s on 16 vCPUs (AMD EPYC).", "Our DFT code, r²SCAN DFPT Γ-point phonons, permittivity and Born charges with their ground state (14 atoms, 4×4×4 k-mesh, further k-points of its own for the field's response): 64 s on 16 vCPUs (AMD EPYC).", "pydefect, finite-size charge corrections, 18 runs: 2 to 4 s each on 4 vCPUs, summing to 41 s.", "Its runs, timed or not, include those on the perfect crystal, and the semilocal search for the defect's structures."]}}